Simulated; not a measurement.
{"material": "amorphous SiO₂/largely crystalline HfO₂ with an oxide layer of 75% U and 25% Al", "family": "dipole layers between amorphous silica and largely crystalline hafnia", "design": {"dopant": "U", "codopant": "Al", "share": 25}, "added_cations_1e14_per_cm2": {"Al": 1.81, "U": 5.44}, "method": "Learned potentials made this structure. NEP89 quenched the two films, and PET-MAD relaxed them, and then, with every mass set to 25 u, melted the middle of the stack at 5000 K, held it at 3200 K for 4.5 ps, cooled it to 1400 K in 9 ps and then to 100 K, and relaxed it. r²SCAN at 500 eV (PAW, Γ point, dipole correction) then relaxed it for up to 12 steps, towards 0.12 eV/Å. Atoms tagged 0 stayed where the potentials put them, and those tagged 2 moved as one body. The undoped stacks' and crystalline oxides' values were calculated beforehand in the DFT code, with the same PAW files. A threshold shift is the vacuum step of a blank, which is the same stack with a layer of HfO₂, less this stack's.", "check_against_measurements": "This method missed its check: for six elements, differences between mean shifts were 0.32 V off, where 0.25 was allowed and predicting no change gives 0.44. That supports a large change's direction, and not its size. The other quantities are unchecked. Measured with Al alone, in other stacks: +40 mV for each 10¹⁴/cm² (Suarez-Segovia et al., IEEE Electron Device Letters), and +0.12 V for 0.56 nm of its oxide (Zheng et al., IEEE Transactions on Electron Devices, 2022). No measured shift was compared for U.", "limits": "There is no silicon channel, gate metal or fixed charge, and the layer was put at the interface by hand. The potentials have no explicit long-range electrostatics. PET-MAD's energies favour large dipoles more than r²SCAN's do, so it probably exaggerates differences between layers. The slab's free faces can set its gap. The melt's height is fixed by an assumed volume for each oxide, which the added thickness mostly repeats.", "note": "This is one small glass. Its step scatters from glass to glass by 0.6 to 1.2 V, depending on the layer, so only the mean of many is a prediction. A state's shares are as the DFT code divides it among the atoms, and another division would give other shares.", "zero_of_the_shifts": "The blank only adds HfO₂ to HfO₂, which should shift nothing, yet its vacuum step lies 0.26 ± 0.05 V from that of the stack with no layer, for an unknown cause. So the zero of these shifts is unsure by about that much, and those from the blank were mostly more negative than the measured ones. This layer's mean shift is negative from the blank and positive from the stack with no layer, so the calculation doesn't show which way it moves a threshold.", "threshold_shift_of_all_cells_V": {"mean": -0.113, "standard_error": 0.063, "cells": 118, "mean_from_the_stack_with_no_layer": 0.161}, "r2SCAN": {"vacuum_step_hafnia_less_silica_eV": -1.181, "slab_gap_eV": 1.303, "highest_filled_state_shares": {"O": 0.95, "Si": 0.0, "Hf": 0.04, "U": 0.01, "Al": 0.0}, "lowest_empty_state_shares": {"O": 0.12, "Si": 0.0, "Hf": 0.0, "U": 0.88, "Al": 0.0}, "threshold_shift_V": -0.648, "largest_force_left_eV_per_angstrom": 0.049, "dopants": {"Al": {"effective_coordination_number": 4.46, "oxygen_bond_angstrom": 1.831, "share_of_its_oxygens_on_Si": 0.0, "share_of_its_oxygens_on_Hf": 0.78}, "U": {"effective_coordination_number": 3.97, "oxygen_bond_angstrom": 1.987, "share_of_its_oxygens_on_Si": 0.2, "share_of_its_oxygens_on_Hf": 0.4}}, "Si_O_Si_bridges": 45, "oxygens_on_one_Si": 6, "O_O_bonds": 0}, "structure_from_the_learned_potentials": {"cell_angstrom": [10.5, 10.5, 30.0], "elements": "O O Si O O Si O O O O Si Si O Si O O Si Si Si O Si O O O Si Si O O O O Si Si O O O O Si O O O O O Si O Si Si O Si O O O O Si O O O O O O O O Si O Si Si Si O O Si O O O O O Hf O O O O O O Hf Hf Hf Hf O Hf Hf O O O O O O O Hf O Hf O O O O O O Hf O Hf Hf O O Hf O Hf O O O O O Hf Hf Hf O O Hf O O O Hf O O O Hf Hf O O Hf O O O O Hf Hf O O U U O Al O O U O U O Al O O O O O O O U O O O O O O U O O O", "tags": "10011100110111100111001010010100011010000001010000110001011001111111010121122121211112211111222221211221122211222122111111112222111221221211222211111111111111111111111111111", "positions_angstrom": [[2.372, 5.73, 11.486], [4.109, 6.675, 7.378], [1.584, 4.051, 7.902], [4.248, 1.651, 14.985], [5.74, 5.466, 11.601], [2.634, 4.313, 10.749], [2.352, 7.379, 5.625], [8.678, 5.124, 7.519], [4.1, 1.661, 10.152], [8.899, 3.691, 9.651], [1.629, 8.667, 6.346], [7.92, 2.714, 10.496], [3.016, 8.286, 12.179], [1.145, 9.177, 9.364], [9.46, 9.687, 21.031], [1.655, 8.47, 7.972], [7.398, 9.168, 8.435], [1.841, 7.231, 11.677], [8.921, 10.363, 10.506], [4.056, 8.487, 14.968], [3.836, 0.393, 6.203], [2.869, 3.189, 7.434], [7.725, 6.251, 17.212], [0.127, 3.354, 7.737], [5.616, 5.362, 13.251], [7.943, 5.652, 6.155], [7.91, 9.407, 5.335], [10.212, 9.871, 9.627], [6.96, 10.434, 7.514], [1.248, 7.902, 10.353], [5.672, 6.67, 7.798], [6.789, 10.482, 5.894], [5.194, 10.15, 5.653], [2.133, 10.445, 9.56], [5.38, 9.097, 12.695], [5.534, 3.272, 6.56], [4.09, 9.48, 11.816], [0.074, 8.82, 5.858], [6.182, 8.06, 8.494], [6.534, 6.389, 6.467], [7.602, 4.289, 5.282], [2.514, 9.981, 5.951], [3.943, 3.288, 6.204], [5.266, 2.382, 12.437], [9.007, 8.393, 6.06], [5.464, 8.355, 14.159], [3.984, 0.674, 7.809], [2.973, 6.073, 6.372], [8.116, 2.613, 7.185], [3.692, 1.853, 5.45], [2.724, 3.063, 11.813], [1.594, 4.179, 9.533], [9.042, 3.619, 8.033], [3.614, 4.779, 5.55], [7.008, 1.477, 5.249], [4.047, 4.363, 10.01], [8.846, 6.849, 5.508], [4.234, 4.794, 13.894], [1.911, 6.892, 15.495], [8.65, 8.45, 7.659], [5.913, 5.393, 8.766], [3.692, 0.326, 9.361], [9.106, 10.466, 12.091], [3.882, 1.908, 11.746], [6.704, 2.666, 13.172], [5.597, 4.666, 10.176], [1.216, 7.842, 18.482], [6.447, 3.29, 10.138], [7.038, 2.917, 6.019], [7.732, 9.382, 9.982], [1.665, 5.462, 7.124], [7.941, 2.589, 12.115], [0.603, 6.075, 24.744], [5.928, 6.821, 13.906], [2.663, 0.746, 20.67], [8.243, 7.816, 22.736], [5.523, 0.821, 22.931], [8.376, 1.281, 9.927], [8.288, 2.564, 24.69], [1.183, 0.755, 19.206], [0.598, 2.575, 24.749], [7.908, 7.792, 20.614], [5.287, 6.079, 19.416], [2.693, 4.397, 20.635], [4.207, 3.665, 15.556], [0.596, 9.578, 24.751], [6.996, 4.316, 24.317], [0.164, 6.178, 19.284], [4.168, 9.612, 21.174], [6.709, 4.212, 13.673], [9.413, 6.005, 21.033], [4.156, 2.591, 21.112], [8.244, 4.314, 22.732], [8.288, 9.561, 24.696], [5.523, 4.321, 22.927], [1.745, 7.826, 24.322], [0.273, 0.823, 22.933], [5.273, 2.531, 19.398], [2.993, 7.832, 22.735], [1.698, 9.296, 20.744], [6.916, 9.608, 20.885], [8.243, 0.813, 22.737], [5.523, 7.824, 22.929], [9.404, 2.495, 20.968], [0.222, 2.606, 19.368], [0.271, 7.826, 22.935], [4.408, 2.571, 23.216], [6.994, 7.816, 24.32], [6.517, 4.354, 18.958], [5.045, 2.253, 17.228], [1.743, 0.826, 24.325], [8.293, 6.06, 24.69], [9.659, 2.57, 23.219], [6.841, 6.018, 20.817], [5.847, 2.569, 24.744], [3.039, 9.577, 24.695], [1.712, 6.356, 20.638], [4.013, 0.832, 19.254], [7.963, 4.313, 20.609], [5.348, 9.643, 19.51], [0.205, 9.453, 19.403], [1.195, 3.397, 14.454], [6.868, 2.562, 20.754], [8.001, 0.81, 20.515], [2.994, 4.324, 22.731], [3.044, 6.076, 24.686], [3.041, 2.579, 24.693], [9.661, 6.07, 23.218], [4.147, 6.148, 21.088], [1.207, 4.362, 19.224], [0.111, 5.609, 17.211], [9.657, 9.573, 23.222], [6.992, 0.816, 24.322], [9.164, 4.352, 15.408], [5.85, 6.069, 24.741], [4.411, 6.072, 23.213], [1.669, 2.576, 20.852], [0.273, 4.32, 22.933], [7.74, 2.435, 16.984], [3.776, 8.028, 19.302], [1.748, 4.323, 24.32], [4.406, 9.573, 23.22], [5.846, 9.569, 24.748], [2.994, 0.83, 22.738], [1.453, 8.462, 14.523], [3.243, 8.008, 17.183], [9.062, 0.388, 15.649], [2.804, 7.822, 20.878], [0.767, 9.976, 13.745], [6.844, 1.602, 14.401], [0.682, 4.396, 15.86], [2.17, 9.422, 16.63], [8.772, 9.658, 14.11], [9.152, 4.286, 18.993], [9.199, 1.417, 17.1], [0.011, 2.561, 17.26], [6.526, 0.787, 19.025], [10.022, 8.356, 15.223], [0.825, 7.225, 12.919], [6.531, 9.337, 14.981], [4.38, 6.553, 17.389], [4.976, 9.734, 17.32], [7.761, 4.457, 17.011], [5.851, 4.487, 16.211], [8.334, 8.237, 13.139], [3.488, 0.424, 12.324], [6.352, 7.85, 19.195], [4.063, 4.322, 19.199], [9.315, 7.85, 19.201], [5.641, 0.721, 16.062], [9.219, 0.669, 18.748], [2.649, 4.236, 16.545], [4.426, 9.609, 10.219]]}, "structure_after_r2SCAN": {"cell_angstrom": [10.5, 10.5, 30.0], "elements": "O O Si O O Si O O O O Si Si O Si O O Si Si Si O Si O O O Si Si O O O O Si Si O O O O Si O O O O O Si O Si Si O Si O O O O Si O O O O O O O O Si O Si Si Si O O Si O O O O O Hf O O O O O O Hf Hf Hf Hf O Hf Hf O O O O O O O Hf O Hf O O O O O O Hf O Hf Hf O O Hf O Hf O O O O O Hf Hf Hf O O Hf O O O Hf O O O Hf Hf O O Hf O O O O Hf Hf O O U U O Al O O U O U O Al O O O O O O O U O O O O O O U O O O", "tags": "10011100110111100111001010010100011010000001010000110001011001111111010121122121211112211111222221211221122211222122111111112222111221221211222211111111111111111111111111111", "positions_angstrom": [[2.438, 5.736, 11.474], [4.109, 6.675, 7.378], [1.584, 4.051, 7.902], [4.609, 1.767, 15.037], [5.831, 5.526, 11.548], [2.672, 4.305, 10.752], [2.352, 7.379, 5.625], [8.678, 5.124, 7.519], [4.147, 1.654, 10.156], [8.934, 3.721, 9.646], [1.629, 8.667, 6.346], [7.96, 2.723, 10.445], [3.107, 8.305, 12.193], [1.172, 9.185, 9.361], [9.817, 9.949, 20.874], [1.655, 8.47, 7.972], [7.398, 9.168, 8.435], [1.93, 7.236, 11.669], [8.937, 10.373, 10.47], [4.282, 8.571, 14.907], [3.836, 0.393, 6.203], [2.869, 3.189, 7.434], [7.982, 6.46, 17.077], [0.127, 3.354, 7.737], [5.761, 5.475, 13.192], [7.943, 5.652, 6.155], [7.91, 9.407, 5.335], [10.228, 9.847, 9.629], [6.96, 10.434, 7.514], [1.326, 7.932, 10.37], [5.672, 6.67, 7.798], [6.789, 10.482, 5.894], [5.194, 10.15, 5.653], [2.14, 10.469, 9.562], [5.517, 9.146, 12.609], [5.534, 3.272, 6.56], [4.181, 9.501, 11.793], [0.074, 8.82, 5.858], [6.182, 8.06, 8.494], [6.534, 6.389, 6.467], [7.602, 4.289, 5.282], [2.514, 9.981, 5.951], [3.943, 3.288, 6.204], [5.339, 2.415, 12.432], [9.007, 8.393, 6.06], [5.682, 8.464, 14.091], [3.984, 0.674, 7.809], [2.973, 6.073, 6.372], [8.116, 2.613, 7.185], [3.692, 1.853, 5.45], [2.77, 3.054, 11.817], [1.628, 4.178, 9.538], [9.042, 3.619, 8.033], [3.614, 4.779, 5.55], [7.008, 1.477, 5.249], [4.094, 4.336, 10.043], [8.846, 6.849, 5.508], [4.383, 4.948, 13.867], [2.17, 7.093, 15.463], [8.65, 8.45, 7.659], [5.913, 5.393, 8.766], [3.701, 0.336, 9.354], [9.1, 10.492, 12.063], [3.948, 1.922, 11.745], [6.801, 2.746, 13.09], [5.639, 4.667, 10.165], [1.591, 8.06, 18.309], [6.48, 3.285, 10.112], [7.038, 2.917, 6.019], [7.732, 9.403, 9.98], [1.665, 5.462, 7.124], [8.03, 2.634, 12.053], [0.968, 6.34, 24.599], [6.142, 6.925, 13.827], [3.003, 0.989, 20.536], [8.609, 8.081, 22.59], [5.888, 1.086, 22.785], [8.419, 1.293, 9.878], [8.653, 2.829, 24.544], [1.54, 0.995, 19.051], [0.963, 2.84, 24.604], [8.264, 8.05, 20.467], [5.651, 6.333, 19.255], [3.037, 4.652, 20.495], [4.452, 3.855, 15.55], [0.961, 9.842, 24.605], [7.361, 4.58, 24.172], [0.5, 6.398, 19.153], [4.512, 9.853, 21.028], [6.821, 4.284, 13.593], [9.759, 6.253, 20.874], [4.497, 2.867, 20.976], [8.609, 4.578, 22.586], [8.653, 9.826, 24.55], [5.888, 4.585, 22.782], [2.111, 8.091, 24.176], [0.638, 1.088, 22.788], [5.618, 2.798, 19.298], [3.358, 8.097, 22.589], [2.051, 9.522, 20.579], [7.263, 9.871, 20.743], [8.608, 1.077, 22.592], [5.888, 8.088, 22.784], [9.757, 2.747, 20.831], [0.562, 2.846, 19.231], [0.636, 8.09, 22.789], [4.773, 2.836, 23.071], [7.359, 8.081, 24.174], [6.865, 4.589, 18.829], [5.339, 2.52, 17.171], [2.109, 1.09, 24.179], [8.658, 6.325, 24.545], [10.024, 2.835, 23.073], [7.195, 6.278, 20.657], [6.212, 2.834, 24.599], [3.404, 9.842, 24.549], [2.057, 6.609, 20.486], [4.37, 1.088, 19.145], [8.31, 4.562, 20.478], [5.693, 9.889, 19.386], [0.563, 9.703, 19.264], [1.603, 3.575, 14.443], [7.215, 2.793, 20.617], [8.356, 1.06, 20.381], [3.359, 4.588, 22.586], [3.409, 6.34, 24.54], [3.406, 2.843, 24.547], [10.026, 6.334, 23.072], [4.499, 6.438, 20.926], [1.547, 4.606, 19.083], [0.324, 5.833, 17.083], [10.022, 9.837, 23.076], [7.358, 1.08, 24.176], [9.439, 4.524, 15.266], [6.215, 6.334, 24.596], [4.776, 6.337, 23.067], [2.015, 2.82, 20.694], [0.638, 4.585, 22.788], [7.984, 2.592, 16.83], [4.119, 8.293, 19.16], [2.114, 4.588, 24.174], [4.772, 9.838, 23.074], [6.211, 9.833, 24.602], [3.359, 1.094, 22.592], [1.646, 8.607, 14.415], [3.507, 8.227, 17.086], [9.211, 0.486, 15.647], [3.17, 8.052, 20.751], [0.844, 10.074, 13.605], [7.074, 1.702, 14.321], [0.983, 4.639, 15.754], [2.398, 9.604, 16.406], [8.954, 9.735, 14.09], [9.482, 4.509, 18.862], [9.484, 1.64, 16.968], [0.29, 2.802, 17.099], [6.874, 1.018, 18.825], [10.264, 8.495, 15.199], [0.944, 7.253, 12.938], [6.757, 9.463, 14.879], [4.698, 6.794, 17.263], [5.255, 10.005, 17.18], [8.077, 4.67, 16.87], [6.123, 4.7, 16.124], [8.546, 8.256, 13.2], [3.581, 0.431, 12.339], [6.711, 8.114, 19.043], [4.416, 4.583, 19.071], [9.682, 8.098, 19.057], [6.081, 0.99, 16.094], [9.567, 0.938, 18.626], [2.931, 4.495, 16.539], [4.438, 9.607, 10.189]]}, "run_times": ["melt and quench of 2 cells with the learned potential PET-MAD, 64 runs (173 atoms): 2,999 to 6,741 s each on 4 vCPUs (AMD EPYC, Intel Xeon).", "r²SCAN relaxation, 126 runs (173 atoms): 633 to 6,068 s each on 16 vCPUs (AMD EPYC, Intel Xeon).", "HSE06 single point, 4 runs (173 atoms): 687 to 966 s each on 16 vCPUs (AMD EPYC, Intel Xeon)."]}